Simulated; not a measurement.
{"formula": "Ba(AsF3)(AsF6)2", "space_group": "P2_12_12_1", "property": "band gap", "method": {"name": "HSE06, without phonons or spin–orbit coupling, but for the values that name the coupling", "program": "dft"}, "caution": "The crystal's structure or ground state is in some doubt; see the notes after the results.", "values": {"band_gap_eV": 7.09, "gap_type": "direct", "valence_top_at": "Γ", "conduction_bottom_at": "Γ", "least_direct_gap_eV": 7.09, "band_gap_with_spin_orbit_eV": 7.09}, "structure": {"cell": {"a": 11.075, "b": 10.444, "c": 10.471}, "sites": [["Ba", "4a", 0.1056, 0.2658, 0.3724], ["As", "4a", 0.022, 0.717, 0.7313], ["As", "4a", 0.1598, 0.0007, 0.0832], ["As", "4a", 0.1646, 0.4598, 0.0758], ["F", "4a", 0.0134, 0.5534, 0.7338], ["F", "4a", 0.0344, 0.9382, 0.0014], ["F", "4a", 0.0522, 0.5781, 0.0663], ["F", "4a", 0.0776, 0.2344, 0.6395], ["F", "4a", 0.0604, 0.0809, 0.1871], ["F", "4a", 0.0561, 0.348, 0.1252], ["F", "4a", 0.1604, 0.1288, 0.9809], ["F", "4a", 0.1412, 0.4201, 0.9198], ["F", "4a", 0.148, 0.7229, 0.8343], ["F", "4a", 0.2225, 0.6549, 0.5898], ["F", "4a", 0.2209, 0.9401, 0.6705], ["F", "4a", 0.1493, 0.8655, 0.1802], ["F", "4a", 0.1842, 0.4959, 0.2372], ["F", "4a", 0.2285, 0.425, 0.534], ["F", "4a", 0.2416, 0.0816, 0.4816]], "relaxed_in": "r²SCAN", "starting_structure": "a guess, made by putting other elements into another crystal's structure, and relaxing or resizing it with learned potentials"}, "ground_state": {"method": "r²SCAN", "program": "dft", "energy_above_hull_meV_per_atom": 0, "band_gap_eV": 6.01, "magnetic_order": "none"}, "notes_on_the_results": {"notes": ["Spin–orbit coupling doesn't change the gap in r²SCAN on this structure, and so is taken not to change HSE06's.", "The remaining notes are on the crystal's structure and ground state.", "The crystal's relaxation moved far from the starting structure."], "on_the_method": {"known_error": "In our tests on 19 halides to which it gave over 6 eV, HSE06 was 2 eV narrower than the measured gap on average."}}, "run_times": {"this_property": ["HSE06 single point with band energies (76 atoms, 4 k-points, bands at 4 k-points): 54 s on 32 vCPUs (AMD EPYC).", "r²SCAN+SOC single point with band energies (76 atoms, 8 k-points, with a search for the band edges over many further k-points): 14 min on 16 vCPUs (AMD EPYC).", "Together these used 4.3 vCPU-hours.", "Of these, the runs added for a study of the band edges with spin–orbit coupling (methods run: r²SCAN+SOC) used 3.8 vCPU-hours.", "A calculation may also rest on runs that weren't added for it."]}}